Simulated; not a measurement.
{"material": "YSb on AlGaN₂(000-1)", "family": "contacts to nitride semiconductors", "design": {"semiconductor": "AlGaN2", "face": "(000-1)", "contact": "YSb"}, "name": "YSb on AlGaN₂(000-1)", "semiconductor": "AlGaN2", "semiconductor_face": "(000-1)", "contact": "YSb", "contact_structure": "rock salt", "contact_space_group": "Fm-3m", "spin": "none, so any magnetic order is left out", "terminating_element": null, "segregated_element": null, "method": "Periodic cells of alternating semiconductor and contact, each with two interfaces and its own orientation of the contact, which takes the strain. The learned potential PET-MAD chose each cell's endings and arrangement. Our DFT code then relaxed all but the semiconductor's middle in r²SCAN (PAW, 480 eV). That build's own runs of the bulk crystals set its energies and levels against tables of the crystals' lattices, energies of formation and HSE06 band edges. Those tables and the comparison with measurements were made beforehand, with older builds of our DFT code. A barrier joins r²SCAN's Fermi level to the bulk's HSE06 band edges through the electrostatic potential in that middle, with spin–orbit coupling in the valence edge. It is the named face's, and the interface energy is the mean of that face's and the opposite one's. The interface energy is against the bulk semiconductor and the strained contact, whose strain energy is the learned potential's, at the chemical potentials given, which are in the middle of any range that is left free, and against the pure element for any added atoms. That with no reservoir has each cell at the potentials that favour it least, of those that the two crystals allow with the difference between the two mixed elements held as given. A relaxation has settled once its forces are under 0.12 eV/Å and the next step promises under 0.03 eV, or once they are under 0.35 eV/Å and two steps have gained under 0.03 eV.", "check_against_measurements": {"summary": "This method failed its comparison with measurements on such contacts. Against published electron barriers of 13 contacts on GaN and AlN, it was 1.16 eV off (root mean square), though studies of n-type and p-type layers differ by more than that among themselves. Within one study, the difference between two contacts was 1.00 eV off, which is worse than the 0.42 eV of predicting none. AlGaN₂, BN, most compounds and interface energies are unchecked. That comparison came before the search was made to favour stoichiometric faces, and a rerun of most of its cases was still worse than predicting none. The calculated gaps of GaN and AlN are 3.15 and 5.61 eV, against a measured 3.43 (Liu et al., MRS Proceedings) and 6.02 (Physical Review B 82, 075208, 2010). So these values are this method's, and aren't known to be a real contact's.", "properties": {}}, "notes": ["across this face the ordered alloy is a stack of pure planes, and each face is tried with only three of its four endings, so which parent compound's layer the contact meets, and a surplus of up to a plane, needn't be a preference", "on this polar face the barrier is rough, as the potential's slope in the semiconductor's middle is followed in a straight line to the face", "every interface is clean and at 0 K; the search lets the outer 3 to 4 Å of each crystal mix, which for a reactive metal can take up most or all of the contact, as that may be only 11 Å thick", "the search is short and can miss the lowest arrangement, and the barriers have no image lowering or band bending", "the k-mesh is shifted to leave out the zone's centre, so states at a band's very edge aren't sampled; a negative barrier means that the Fermi level lies in the band, and its size is rough", "VASP supplied the band edges' small steps from the k-mesh to the true extrema, and the spin–orbit shift", "the two mixed elements' chemical potentials differ as the energies of formation of AlN and GaN do, or as nearly as the contact allows", "in choosing the cells, any more or less N than a stoichiometric face has was priced at whichever end of the semiconductor's range of chemical potentials favours it least", "AlGaN₂ is an ordered crystal, which stands for the alloy with equal parts", "the search could add or remove outer atoms, so the element that meets the contact needn't be the one that usually ends this face"], "electron_barrier_eV": null, "hole_barrier_eV": null, "hse06_band_gap_eV": 4.18, "interface_energy_J_per_m2": 0.91, "interface_energy_with_no_reservoir_J_per_m2": 2.02, "values_are": "means over the cells", "cells_without_a_result": 0, "barrier_standard_error_eV": null, "barrier_standard_error_is": null, "chemical_potentials_against_the_elements_eV": {"Al": -2.6, "Ga": -0.65, "N": -0.65, "Y": -1.42, "Sb": -1.42}, "cells": [{"contact_face": "(111)", "contact_strains_percent": [-5.2, -5.2], "area_angstrom2": 60.0, "formula": "Al27Ga28N59Sb12Y16", "electron_barrier_eV": null, "hole_barrier_eV": null, "interface_energy_J_per_m2": 0.9, "rough_electron_barrier_at_the_opposite_face_eV": null, "k_mesh": [4, 4, 1], "largest_force_eV_per_angstrom": 0.117, "relaxation_settled": true, "thickest_mixed_layer_angstrom": 0.0, "contact_atoms": 28, "contact_atoms_over_3.6_angstrom_from_the_semiconductors": 19, "structure_from_the_learned_potential": {"lattice_angstrom": [[6.291, 5.448, 0.0], [-7.864, 2.724, 0.0], [5.213, 0.92, 34.665]], "species": ["Sb", "Sb", "Sb", "Sb", "Y", "Y", "Y", "N", "Y", "N", "N", "Ga", "Ga", "Ga", "N", "N", "N", "N", "N", "N", "Ga", "N", "Ga", "Ga", "Ga", "Al", "Al", "Al", "Al", "Al", "Al", "Al", "N", "N", "N", "N", "N", "N", "N", "Ga", "Ga", "Ga", "Ga", "Ga", "Ga", "Ga", "N", "N", "N", "N", "N", "N", "N", "Al", "Al", "Al", "Al", "Al", "Al", "Al", "N", "N", "N", "N", "N", "N", "N", "Ga", "Ga", "Ga", "Ga", "Ga", "Ga", "Ga", "N", "N", "N", "N", "N", "N", "N", "Al", "Al", "Al", "Al", "Al", "Al", "Al", "N", "N", "N", "N", "N", "N", "N", "Ga", "Ga", "Ga", "Ga", "Ga", "Ga", "Ga", "N", "N", "N", "N", "N", "N", "N", "Al", "Al", "Al", "Al", "Al", "Al", "N", "N", "N", "N", "N", "N", "N", "Y", "Y", "Y", "Y", "Sb", "Sb", "Sb", "Sb", "Y", "Y", "Y", "Y", "Sb", "Sb", "Sb", "Sb", "Y", "Y", "Y", "Y"], "cartesian_positions_angstrom": [[-3.647, 3.621, -13.044], [3.532, 4.988, -12.979], [-0.507, 6.418, -12.775], [0.3, 2.177, -12.698], [-3.034, 5.737, -10.816], [-2.385, 1.834, -10.832], [1.43, 4.599, -10.975], [1.814, 6.597, -10.017], [-5.289, 3.278, -10.568], [2.744, 3.113, -9.918], [-3.058, 3.706, -9.928], [1.647, 6.374, -8.12], [3.116, 3.569, -8.082], [-3.102, 3.677, -8.034], [-4.68, 2.728, -7.319], [-0.031, -0.029, -7.203], [0.014, 5.504, -7.382], [3.142, 5.397, -7.348], [-3.142, 5.467, -7.31], [-1.605, 2.667, -7.292], [-1.602, 6.415, -8.129], [1.569, 2.747, -7.192], [-1.543, 0.815, -8.101], [-0.035, 3.641, -7.524], [-6.314, 3.625, -7.406], [-4.666, 2.699, -5.374], [-3.139, 5.452, -5.418], [-1.605, 2.694, -5.365], [0.002, 5.503, -5.405], [-0.048, -0.027, -5.321], [1.602, 2.759, -5.289], [3.146, 5.43, -5.443], [-6.284, 3.622, -4.861], [3.166, 3.638, -4.804], [-3.142, 3.636, -4.819], [-1.573, 6.344, -4.809], [-1.596, 0.9, -4.805], [-0.014, 3.651, -4.864], [1.583, 6.349, -4.834], [-6.291, 3.632, -2.846], [3.145, 3.632, -2.846], [-3.145, 3.632, -2.846], [-1.573, 6.356, -2.846], [-1.573, 0.908, -2.846], [0.0, 3.632, -2.846], [1.573, 6.356, -2.846], [-4.718, 2.724, -2.178], [-3.145, 5.448, -2.178], [-1.573, 2.724, -2.178], [0.0, 5.448, -2.178], [0.0, 0.0, -2.178], [1.573, 2.724, -2.178], [3.145, 5.448, -2.178], [-4.718, 2.724, -0.286], [-3.145, 5.448, -0.286], [-1.573, 2.724, -0.286], [0.0, 5.448, -0.286], [0.0, 0.0, -0.286], [1.573, 2.724, -0.286], [3.145, 5.448, -0.286], [-6.291, 3.632, 0.286], [3.145, 3.632, 0.286], [-3.145, 3.632, 0.286], [-1.573, 6.356, 0.286], [-1.573, 0.908, 0.286], [0.0, 3.632, 0.286], [1.573, 6.356, 0.286], [-6.291, 3.632, 2.252], [3.145, 3.632, 2.252], [-3.145, 3.632, 2.252], [-1.573, 6.356, 2.252], [-1.573, 0.908, 2.252], [0.0, 3.632, 2.252], [1.573, 6.356, 2.252], [-4.718, 2.724, 2.919], [-3.145, 5.448, 2.919], [-1.573, 2.724, 2.919], [0.0, 5.448, 2.919], [0.0, 0.0, 2.919], [1.573, 2.724, 2.919], [3.145, 5.448, 2.919], [-4.72, 2.727, 4.815], [-3.14, 5.45, 4.815], [-1.572, 2.72, 4.815], [-0.003, 5.448, 4.822], [0.001, 0.0, 4.83], [1.576, 2.721, 4.822], [3.148, 5.452, 4.822], [-6.281, 3.635, 5.375], [3.15, 3.631, 5.39], [-3.145, 3.632, 5.384], [-1.574, 6.346, 5.375], [-1.58, 0.914, 5.374], [-0.003, 3.628, 5.39], [1.572, 6.36, 5.39], [-3.145, 3.632, 7.339], [3.156, 3.618, 7.356], [-0.018, 3.632, 7.356], [-1.534, 0.882, 7.359], [1.581, 6.373, 7.356], [-1.568, 6.404, 7.36], [-6.333, 3.613, 7.36], [-7.864, 2.725, 7.968], [0.002, 5.455, 7.987], [3.151, 5.444, 7.987], [1.566, 2.722, 7.987], [-3.121, 5.435, 8.024], [-1.596, 2.71, 8.025], [-4.718, 2.753, 8.025], [1.535, 2.741, 9.856], [3.154, 5.407, 9.856], [0.036, 5.475, 9.857], [-3.083, 5.449, 9.901], [-1.602, 2.672, 9.903], [-4.747, 2.78, 9.902], [-0.023, 3.621, 10.452], [1.575, 6.385, 10.451], [3.169, 3.618, 10.451], [-3.144, 3.633, 10.704], [-1.531, 6.057, 10.749], [-6.051, 3.819, 10.75], [-1.852, 1.024, 10.75], [-7.862, 2.724, 11.495], [-1.108, 4.409, 12.254], [-4.833, 5.011, 12.254], [-3.492, 1.484, 12.252], [0.046, 6.501, 14.184], [0.647, 2.237, 14.189], [4.038, 4.884, 14.17], [-3.146, 3.629, 14.406], [-1.587, 1.757, 16.141], [-5.534, 3.209, 16.16], [1.586, 4.544, 15.996], [-2.319, 5.919, 16.139], [-0.746, 4.076, 17.98], [-4.721, 5.494, 18.027], [2.344, 6.773, 18.034], [-1.578, 8.166, 18.033], [4.004, 5.004, 19.99], [-0.059, 6.352, 19.918], [0.749, 2.239, 19.908], [-3.094, 3.642, 19.875]]}, "structure_relaxed_in_r2scan": {"lattice_angstrom": [[6.291, 5.448, 0.0], [-7.864, 2.724, 0.0], [5.235, 0.926, 34.75]], "species": ["Sb", "Sb", "Sb", "Sb", "Y", "Y", "Y", "N", "Y", "N", "N", "Ga", "Ga", "Ga", "N", "N", "N", "N", "N", "N", "Ga", "N", "Ga", "Ga", "Ga", "Al", "Al", "Al", "Al", "Al", "Al", "Al", "N", "N", "N", "N", "N", "N", "N", "Ga", "Ga", "Ga", "Ga", "Ga", "Ga", "Ga", "N", "N", "N", "N", "N", "N", "N", "Al", "Al", "Al", "Al", "Al", "Al", "Al", "N", "N", "N", "N", "N", "N", "N", "Ga", "Ga", "Ga", "Ga", "Ga", "Ga", "Ga", "N", "N", "N", "N", "N", "N", "N", "Al", "Al", "Al", "Al", "Al", "Al", "Al", "N", "N", "N", "N", "N", "N", "N", "Ga", "Ga", "Ga", "Ga", "Ga", "Ga", "Ga", "N", "N", "N", "N", "N", "N", "N", "Al", "Al", "Al", "Al", "Al", "Al", "N", "N", "N", "N", "N", "N", "N", "Y", "Y", "Y", "Y", "Sb", "Sb", "Sb", "Sb", "Y", "Y", "Y", "Y", "Sb", "Sb", "Sb", "Sb", "Y", "Y", "Y", "Y"], "cartesian_positions_angstrom": [[-3.691, 3.614, -13.075], [3.531, 4.986, -13.028], [-0.52, 6.443, -12.781], [0.302, 2.145, -12.711], [-3.058, 5.719, -10.836], [-2.402, 1.842, -10.881], [1.433, 4.607, -10.995], [1.815, 6.586, -10.025], [-5.314, 3.267, -10.56], [2.715, 3.11, -9.915], [-3.052, 3.702, -9.938], [1.657, 6.368, -8.13], [3.116, 3.579, -8.09], [-3.099, 3.674, -8.045], [-4.686, 2.731, -7.326], [-0.022, -0.028, -7.212], [0.029, 5.499, -7.362], [3.148, 5.399, -7.341], [-3.151, 5.46, -7.305], [-1.598, 2.681, -7.281], [-1.593, 6.395, -8.126], [1.575, 2.753, -7.183], [-1.542, 0.825, -8.126], [-0.028, 3.639, -7.552], [-6.314, 3.636, -7.435], [-4.671, 2.702, -5.384], [-3.141, 5.451, -5.423], [-1.602, 2.697, -5.371], [0.003, 5.501, -5.408], [-0.048, -0.026, -5.333], [1.6, 2.759, -5.289], [3.148, 5.431, -5.448], [-6.284, 3.623, -4.851], [3.168, 3.64, -4.798], [-3.143, 3.636, -4.817], [-1.574, 6.345, -4.807], [-1.594, 0.901, -4.803], [-0.013, 3.653, -4.847], [1.586, 6.352, -4.831], [-6.291, 3.632, -2.846], [3.145, 3.632, -2.846], [-3.145, 3.632, -2.846], [-1.573, 6.356, -2.846], [-1.573, 0.908, -2.846], [0.0, 3.632, -2.846], [1.573, 6.356, -2.846], [-4.718, 2.724, -2.178], [-3.145, 5.448, -2.178], [-1.573, 2.724, -2.178], [0.0, 5.448, -2.178], [0.0, 0.0, -2.178], [1.573, 2.724, -2.178], [3.145, 5.448, -2.178], [-4.718, 2.724, -0.286], [-3.145, 5.448, -0.286], [-1.573, 2.724, -0.286], [0.0, 5.448, -0.286], [0.0, 0.0, -0.286], [1.573, 2.724, -0.286], [3.145, 5.448, -0.286], [-6.291, 3.632, 0.286], [3.145, 3.632, 0.286], [-3.145, 3.632, 0.286], [-1.573, 6.356, 0.286], [-1.573, 0.908, 0.286], [0.0, 3.632, 0.286], [1.573, 6.356, 0.286], [-6.291, 3.632, 2.252], [3.145, 3.632, 2.252], [-3.145, 3.632, 2.252], [-1.573, 6.356, 2.252], [-1.573, 0.908, 2.252], [0.0, 3.632, 2.252], [1.573, 6.356, 2.252], [-4.718, 2.724, 2.919], [-3.145, 5.448, 2.919], [-1.573, 2.724, 2.919], [0.0, 5.448, 2.919], [0.0, 0.0, 2.919], [1.573, 2.724, 2.919], [3.145, 5.448, 2.919], [-4.722, 2.729, 4.817], [-3.14, 5.452, 4.817], [-1.573, 2.72, 4.817], [-0.004, 5.45, 4.824], [0.001, 0.002, 4.833], [1.575, 2.721, 4.824], [3.149, 5.453, 4.824], [-6.282, 3.636, 5.375], [3.15, 3.632, 5.384], [-3.145, 3.634, 5.379], [-1.574, 6.35, 5.374], [-1.578, 0.915, 5.375], [-0.002, 3.631, 5.384], [1.572, 6.362, 5.384], [-3.144, 3.636, 7.332], [3.156, 3.621, 7.349], [-0.015, 3.634, 7.349], [-1.53, 0.883, 7.365], [1.582, 6.375, 7.349], [-1.568, 6.409, 7.365], [-6.335, 3.614, 7.366], [-7.862, 2.727, 7.997], [0.004, 5.458, 7.98], [3.151, 5.446, 7.98], [1.567, 2.726, 7.982], [-3.125, 5.436, 8.018], [-1.594, 2.718, 8.017], [-4.713, 2.752, 8.017], [1.536, 2.754, 9.85], [3.144, 5.407, 9.847], [0.043, 5.473, 9.848], [-3.09, 5.46, 9.89], [-1.593, 2.679, 9.889], [-4.75, 2.772, 9.89], [-0.018, 3.624, 10.452], [1.573, 6.384, 10.45], [3.168, 3.627, 10.452], [-3.143, 3.637, 10.72], [-1.53, 6.059, 10.728], [-6.046, 3.824, 10.729], [-1.854, 1.029, 10.726], [-7.864, 2.731, 11.412], [-1.133, 4.427, 12.227], [-4.827, 4.985, 12.23], [-3.468, 1.498, 12.228], [0.037, 6.522, 14.185], [0.634, 2.21, 14.178], [4.057, 4.888, 14.172], [-3.142, 3.631, 14.445], [-1.592, 1.752, 16.176], [-5.522, 3.221, 16.214], [1.599, 4.539, 16.005], [-2.307, 5.919, 16.168], [-0.728, 4.078, 18.004], [-4.714, 5.519, 18.064], [2.34, 6.754, 18.061], [-1.587, 8.168, 18.082], [3.983, 5.01, 20.046], [-0.049, 6.359, 19.95], [0.769, 2.241, 19.941], [-3.102, 3.637, 19.88]]}}, {"contact_face": "(111)", "contact_strains_percent": [-5.2, -5.2], "area_angstrom2": 60.0, "formula": "Al27Ga28N59Sb12Y16", "electron_barrier_eV": null, "hole_barrier_eV": null, "interface_energy_J_per_m2": 0.93, "rough_electron_barrier_at_the_opposite_face_eV": null, "k_mesh": [4, 4, 1], "largest_force_eV_per_angstrom": 0.031, "relaxation_settled": true, "thickest_mixed_layer_angstrom": 0.0, "contact_atoms": 28, "contact_atoms_over_3.6_angstrom_from_the_semiconductors": 19, "structure_from_the_learned_potential": {"lattice_angstrom": [[6.291, 5.448, 0.0], [-7.864, 2.724, 0.0], [3.126, -1.568, 34.729]], "species": ["Sb", "Sb", "Sb", "Sb", "Y", "Y", "Y", "Y", "N", "N", "N", "N", "Ga", "Ga", "Ga", "N", "N", "Ga", "Ga", "N", "N", "N", "N", "Ga", "Ga", "Al", "Al", "Al", "Al", "Al", "Al", "Al", "N", "N", "N", "N", "N", "N", "N", "Ga", "Ga", "Ga", "Ga", "Ga", "Ga", "Ga", "N", "N", "N", "N", "N", "N", "N", "Al", "Al", "Al", "Al", "Al", "Al", "Al", "N", "N", "N", "N", "N", "N", "N", "Ga", "Ga", "Ga", "Ga", "Ga", "Ga", "Ga", "N", "N", "N", "N", "N", "N", "N", "Al", "Al", "Al", "Al", "Al", "Al", "Al", "N", "N", "N", "N", "N", "N", "N", "Ga", "Ga", "Ga", "Ga", "Ga", "Ga", "Ga", "N", "N", "N", "N", "N", "N", "N", "Al", "Al", "Al", "Al", "Al", "Al", "N", "N", "N", "N", "N", "N", "N", "Y", "Y", "Y", "Y", "Sb", "Sb", "Sb", "Sb", "Y", "Y", "Y", "Y", "Sb", "Sb", "Sb", "Sb", "Y", "Y", "Y", "Y"], "cartesian_positions_angstrom": [[2.357, 6.605, -13.106], [-4.763, 5.175, -13.019], [-0.744, 3.767, -12.794], [-1.538, 8.011, -12.76], [-2.646, 5.575, -11.06], [-5.16, 2.87, -10.837], [1.776, 4.363, -10.892], [-2.199, 1.367, -10.749], [4.051, 4.557, -10.062], [-3.122, 3.557, -10.052], [1.617, 6.381, -9.942], [1.654, 2.85, -9.061], [3.359, 3.836, -8.422], [-3.096, 3.649, -8.156], [1.581, 6.442, -8.06], [-7.739, 2.785, -7.305], [-3.163, 5.485, -7.409], [-6.178, 4.103, -7.586], [0.328, 3.499, -7.698], [-1.494, 2.763, -7.36], [-4.7, 2.832, -7.329], [3.103, 5.442, -7.286], [0.093, 5.408, -7.292], [-1.498, 6.364, -7.588], [-1.55, 0.886, -7.539], [-4.691, 2.731, -5.411], [-3.197, 5.443, -5.441], [-1.574, 2.769, -5.392], [0.04, 5.443, -5.357], [0.042, 0.012, -5.332], [1.552, 2.701, -5.357], [3.108, 5.416, -5.384], [-6.268, 3.602, -4.78], [3.132, 3.62, -4.822], [-3.138, 3.648, -4.844], [-1.584, 6.346, -4.902], [-1.573, 0.912, -4.893], [-0.012, 3.644, -4.799], [1.582, 6.369, -4.821], [-6.291, 3.632, -2.846], [3.145, 3.632, -2.846], [-3.145, 3.632, -2.846], [-1.573, 6.356, -2.846], [-1.573, 0.908, -2.846], [0.0, 3.632, -2.846], [1.573, 6.356, -2.846], [-4.718, 2.724, -2.178], [-3.145, 5.448, -2.178], [-1.573, 2.724, -2.178], [0.0, 5.448, -2.178], [0.0, 0.0, -2.178], [1.573, 2.724, -2.178], [3.145, 5.448, -2.178], [-4.718, 2.724, -0.286], [-3.145, 5.448, -0.286], [-1.573, 2.724, -0.286], [0.0, 5.448, -0.286], [0.0, 0.0, -0.286], [1.573, 2.724, -0.286], [3.145, 5.448, -0.286], [-6.291, 3.632, 0.286], [3.145, 3.632, 0.286], [-3.145, 3.632, 0.286], [-1.573, 6.356, 0.286], [-1.573, 0.908, 0.286], [0.0, 3.632, 0.286], [1.573, 6.356, 0.286], [-6.291, 3.632, 2.252], [3.145, 3.632, 2.252], [-3.145, 3.632, 2.252], [-1.573, 6.356, 2.252], [-1.573, 0.908, 2.252], [0.0, 3.632, 2.252], [1.573, 6.356, 2.252], [-4.718, 2.724, 2.919], [-3.145, 5.448, 2.919], [-1.573, 2.724, 2.919], [0.0, 5.448, 2.919], [0.0, 0.0, 2.919], [1.573, 2.724, 2.919], [3.145, 5.448, 2.919], [-4.713, 2.726, 4.815], [-3.144, 5.448, 4.832], [-1.576, 2.724, 4.823], [-0.002, 5.452, 4.815], [0.003, -0.003, 4.823], [1.576, 2.728, 4.823], [3.146, 5.444, 4.815], [-6.285, 3.63, 5.389], [3.138, 3.64, 5.374], [-3.148, 3.621, 5.374], [-1.562, 6.358, 5.374], [-1.577, 0.904, 5.389], [-0.0, 3.638, 5.389], [1.573, 6.356, 5.387], [1.573, 6.357, 7.341], [-1.593, 0.905, 7.355], [-1.613, 6.338, 7.36], [-6.277, 3.617, 7.355], [0.008, 3.653, 7.354], [3.183, 3.607, 7.359], [-3.141, 3.678, 7.361], [-3.146, 5.449, 7.963], [6.286, 5.449, 7.978], [-1.57, 2.729, 7.976], [1.575, 2.721, 7.978], [0.002, 5.482, 8.036], [3.117, 5.434, 8.036], [-4.691, 2.707, 8.035], [-0.032, 0.022, 9.845], [-1.536, 2.745, 9.844], [1.574, 2.686, 9.846], [3.117, 5.374, 9.915], [-0.048, 5.516, 9.915], [-4.637, 2.736, 9.914], [-0.011, 3.666, 10.441], [-6.256, 3.627, 10.442], [-1.594, 0.884, 10.44], [1.574, 6.358, 10.787], [-3.072, 3.336, 10.735], [2.852, 3.72, 10.74], [-1.35, 6.57, 10.742], [-3.145, 5.449, 11.485], [1.182, 4.208, 12.26], [-2.655, 1.65, 12.26], [-6.388, 2.327, 12.265], [0.005, 1.831, 14.151], [-4.049, 3.349, 14.278], [-0.837, 5.724, 14.305], [3.344, 4.583, 14.283], [2.325, 2.35, 16.146], [-1.611, 3.559, 16.157], [5.589, 5.019, 16.138], [1.6, 6.38, 16.057], [-3.139, 5.481, 18.052], [0.772, 4.143, 18.016], [-6.258, 2.732, 18.019], [-2.364, 1.32, 18.066], [0.066, 1.864, 19.893], [-3.957, 3.188, 19.908], [3.061, 4.521, 20.0], [-0.732, 5.922, 19.951]]}, "structure_relaxed_in_r2scan": {"lattice_angstrom": [[6.291, 5.448, 0.0], [-7.864, 2.724, 0.0], [2.802, -1.812, 34.66]], "species": ["Sb", "Sb", "Sb", "Sb", "Y", "Y", "Y", "Y", "N", "N", "N", "N", "Ga", "Ga", "Ga", "N", "N", "Ga", "Ga", "N", "N", "N", "N", "Ga", "Ga", "Al", "Al", "Al", "Al", "Al", "Al", "Al", "N", "N", "N", "N", "N", "N", "N", "Ga", "Ga", "Ga", "Ga", "Ga", "Ga", "Ga", "N", "N", "N", "N", "N", "N", "N", "Al", "Al", "Al", "Al", "Al", "Al", "Al", "N", "N", "N", "N", "N", "N", "N", "Ga", "Ga", "Ga", "Ga", "Ga", "Ga", "Ga", "N", "N", "N", "N", "N", "N", "N", "Al", "Al", "Al", "Al", "Al", "Al", "Al", "N", "N", "N", "N", "N", "N", "N", "Ga", "Ga", "Ga", "Ga", "Ga", "Ga", "Ga", "N", "N", "N", "N", "N", "N", "N", "Al", "Al", "Al", "Al", "Al", "Al", "N", "N", "N", "N", "N", "N", "N", "Y", "Y", "Y", "Y", "Sb", "Sb", "Sb", "Sb", "Y", "Y", "Y", "Y", "Sb", "Sb", "Sb", "Sb", "Y", "Y", "Y", "Y"], "cartesian_positions_angstrom": [[2.772, 6.844, -12.994], [-4.44, 5.397, -12.867], [-0.406, 4.144, -12.746], [-1.279, 8.163, -12.687], [-2.393, 5.775, -10.829], [-5.0, 2.898, -10.828], [2.149, 4.802, -10.928], [-1.478, 2.087, -10.923], [4.19, 4.681, -9.594], [-2.874, 3.638, -10.008], [1.163, 6.366, -9.85], [1.671, 2.789, -7.333], [3.259, 3.764, -7.99], [-3.134, 3.6, -8.105], [1.521, 6.403, -8.01], [-7.842, 2.766, -7.264], [-3.142, 5.408, -7.286], [-6.318, 3.718, -8.215], [0.016, 3.597, -7.664], [-1.567, 2.604, -7.402], [-4.732, 2.778, -7.343], [3.046, 5.499, -7.177], [-0.006, 5.428, -7.228], [-1.566, 6.38, -7.58], [-1.645, 0.661, -7.997], [-4.727, 2.738, -5.448], [-3.163, 5.42, -5.369], [-1.599, 2.681, -5.417], [0.016, 5.447, -5.319], [0.011, 0.044, -5.359], [1.619, 2.722, -5.4], [3.12, 5.462, -5.336], [-6.278, 3.648, -4.821], [3.157, 3.633, -4.804], [-3.141, 3.612, -4.836], [-1.578, 6.364, -4.842], [-1.577, 0.904, -4.805], [-0.002, 3.604, -4.866], [1.555, 6.379, -4.795], [-6.291, 3.632, -2.846], [3.145, 3.632, -2.846], [-3.145, 3.632, -2.846], [-1.573, 6.356, -2.846], [-1.573, 0.908, -2.846], [0.0, 3.632, -2.846], [1.573, 6.356, -2.846], [-4.718, 2.724, -2.178], [-3.145, 5.448, -2.178], [-1.573, 2.724, -2.178], [0.0, 5.448, -2.178], [0.0, 0.0, -2.178], [1.573, 2.724, -2.178], [3.145, 5.448, -2.178], [-4.718, 2.724, -0.286], [-3.145, 5.448, -0.286], [-1.573, 2.724, -0.286], [0.0, 5.448, -0.286], [0.0, 0.0, -0.286], [1.573, 2.724, -0.286], [3.145, 5.448, -0.286], [-6.291, 3.632, 0.286], [3.145, 3.632, 0.286], [-3.145, 3.632, 0.286], [-1.573, 6.356, 0.286], [-1.573, 0.908, 0.286], [0.0, 3.632, 0.286], [1.573, 6.356, 0.286], [-6.291, 3.632, 2.252], [3.145, 3.632, 2.252], [-3.145, 3.632, 2.252], [-1.573, 6.356, 2.252], [-1.573, 0.908, 2.252], [0.0, 3.632, 2.252], [1.573, 6.356, 2.252], [-4.718, 2.724, 2.919], [-3.145, 5.448, 2.919], [-1.573, 2.724, 2.919], [0.0, 5.448, 2.919], [0.0, 0.0, 2.919], [1.573, 2.724, 2.919], [3.145, 5.448, 2.919], [-4.713, 2.726, 4.819], [-3.145, 5.448, 4.838], [-1.578, 2.724, 4.828], [-0.004, 5.452, 4.819], [0.002, -0.005, 4.828], [1.576, 2.728, 4.827], [3.144, 5.443, 4.819], [-6.284, 3.63, 5.382], [3.14, 3.64, 5.373], [-3.149, 3.623, 5.373], [-1.563, 6.358, 5.373], [-1.577, 0.904, 5.382], [-0.001, 3.638, 5.382], [1.573, 6.356, 5.381], [1.573, 6.356, 7.339], [-1.592, 0.904, 7.352], [-1.615, 6.335, 7.368], [-6.277, 3.617, 7.351], [0.007, 3.652, 7.351], [3.186, 3.606, 7.367], [-3.142, 3.68, 7.367], [-3.145, 5.448, 7.985], [6.287, 5.449, 7.971], [-1.569, 2.728, 7.97], [1.575, 2.719, 7.97], [0.005, 5.477, 8.03], [3.118, 5.437, 8.029], [-4.695, 2.706, 8.03], [-0.031, 0.027, 9.839], [-1.532, 2.739, 9.838], [1.566, 2.683, 9.838], [3.121, 5.379, 9.908], [-0.047, 5.503, 9.909], [-4.645, 2.739, 9.91], [-0.013, 3.658, 10.438], [-6.261, 3.632, 10.44], [-1.588, 0.883, 10.435], [1.573, 6.356, 10.789], [-3.073, 3.334, 10.724], [2.85, 3.721, 10.722], [-1.347, 6.568, 10.722], [-3.145, 5.451, 11.419], [1.194, 4.196, 12.246], [-2.657, 1.657, 12.242], [-6.391, 2.312, 12.244], [-0.009, 1.808, 14.164], [-4.055, 3.341, 14.298], [-0.863, 5.711, 14.307], [3.359, 4.58, 14.296], [2.314, 2.346, 16.154], [-1.615, 3.546, 16.169], [5.601, 4.989, 16.177], [1.587, 6.361, 16.075], [-3.16, 5.448, 18.086], [0.787, 4.131, 18.035], [-6.238, 2.73, 18.053], [-2.376, 1.335, 18.077], [0.032, 1.863, 19.885], [-3.97, 3.146, 20.006], [3.103, 4.561, 19.982], [-0.756, 5.876, 19.935]]}}], "notes_on_the_results": {"why_null": "Values of electron_barrier_eV, hole_barrier_eV, barrier_standard_error_eV, barrier_standard_error_is and rough_electron_barrier_at_the_opposite_face_eV that aren't known to be sound are left out.", "notes": ["the search could add or remove atoms at the chemical potentials given, as if from a reservoir, and the interface energy includes what that gained; had the two crystals been their only source, with pure elements left over or the alloy's proportions shifted, the same cells would give 2.02 J/m², or less if those elements reacted in turn"]}, "run_times": ["structure search with the learned potential PET-MAD, 2 runs (142 atoms): 928 to 990 s each on 16 vCPUs (AMD EPYC).", "r²SCAN relaxation in our DFT code, 2 runs (142 atoms): 153 to 603 s each on 16 vCPUs (Intel Xeon).", "r²SCAN single point in our DFT code (142 atoms): 626 s on 16 vCPUs (Intel Xeon).", "r²SCAN relaxation of a contact's cell in our DFT code (142 atoms): 151 s on 16 vCPUs (AMD EPYC).", "r²SCAN single point of a contact's cell in our DFT code (142 atoms): 191 s on 16 vCPUs (Intel Xeon).", "r²SCAN single point of the bulk semiconductor in our DFT code (4 atoms): 4 s on 16 vCPUs (AMD EPYC).", "r²SCAN single points of the bulk references in our DFT code, 4 runs (2 to 4 atoms): 3 to 5 s each on 8 vCPUs (AMD EPYC).", "r²SCAN single points of the bulk references in our DFT code, 3 runs (1 to 4 atoms): 4 to 7 s each on 16 vCPUs (AMD EPYC)."]}